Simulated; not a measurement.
{"formula": "K2Cu3PdF12", "space_group": "C2", "property": "magnetic ordering temperature, exchange couplings and magnons", "method": {"name": "r²SCAN+U (U = 3 eV on Cu) fit to collinear orders' energies, with a classical Monte Carlo", "program": "The DFT code and UppASD 6.0.2", "known_error": "Our tests had too few crystals with such spins to give its error."}, "notes": ["These values belong to the calculated collinear order, which may well not be the real one, and another order would have others.", "The couplings are from the energies of collinear orders, with the relaxed crystal held. 14 runs were made, in cells of up to 72 atoms. The k-meshes have 12 to 18 points.", "The Curie–Weiss temperature is much rougher than an ordering temperature, and can have the wrong sign where couplings compete.", "With the same couplings, quantum spins S would have mean-field and Curie–Weiss temperatures (S + 1)/S times as large as these classical ones.", "With a U the couplings and magnons may still be too strong. Classical spins order too low, which can hide that in the temperature.", "An element's sites are numbered as they come in the structure.", "The remaining notes are on the crystal's structure and ground state.", "In our tests on five chlorides and bromides, the gap in r²SCAN with a U was up to 1.5 eV too narrow. We have tested no fluoride, whose gap may be several eV too narrow.", "r²SCAN+U can choose the wrong magnetic order, or give one to a crystal that really has none.", "Where Cu is beyond divalent, the gap and the moments can be false: r²SCAN with a U gave both to LaCuO₃, whose films are paramagnetic metals (Wang et al., arXiv:2504.07369, 2025)."], "caution": "Some of these results are doubtful; see the notes after them.", "structure": {"cell": {"a": 12.058, "b": 6.96, "c": 7.71, "beta": 121.23}, "sites": [["K", "4c", 0.0925, 0, 0.304], ["Cu", "2a", 0, 0.541, 0], ["Cu", "4c", 0.248, 0.2984, 0.001], ["Pd", "2b", 0, 0.5606, 0.5], ["F", "4c", 0.0804, 0.5655, 0.3407], ["F", "4c", 0.1162, 0.7626, 0.6605], ["F", "4c", 0.1197, 0.3633, 0.6657], ["F", "4c", 0.1213, 0.7441, 0.0606], ["F", "4c", 0.1243, 0.3422, 0.079], ["F", "4c", 0.1768, 0.0479, 0.9297]], "relaxed_in": "r²SCAN+U (U = 3 eV on Cu)", "starting_structure": "a calculated one from the Alexandria database"}, "values": {"neel_temperature_K": null}, "ground_state": {"method": "r²SCAN+U", "program": "dft", "energy_above_hull_meV_per_atom": 38, "magnetic_order": "antiferromagnetic"}, "notes_on_the_results": {"notes": ["Without a U, this fit gave KCuF₃ five times its measured temperature, so with spins on Cu none of the figures below is given as a value.", "They are fitted to E = −Σ J e·e over pairs of unit vectors, so a positive J favours parallel spins. There are 8 couplings, out to 6.9 Å, which take in those of longer bonds. Of the couplings, 1 is too small to tell from none, and taken as none. The fit has no separate term for 2 bonds within that reach, the shortest at 6.89 Å, so their couplings are either missing or taken in by others. The fit misses the energies by 0.03 meV per spin, where those energies span 18 meV per spin. The spins are Cu1 1.0 and Cu2 1.0 μB, by the orders' net moments.", "The chief couplings in meV, each with the first atom's number of such neighbours and how their spins lie: Cu1–Cu2 −4.35 (2 at 3.43 Å, parallel), −7.54 (2 at 3.53 Å, opposed), −0.11 (2 at 6.00 Å, opposed), −0.18 (2 at 6.06 Å, parallel); Cu2–Cu2 −6.04 (2 at 3.48 Å, opposed), −0.12 (1 at 5.97 Å, parallel), −0.27 (1 at 6.09 Å, parallel).", "All of one atom's couplings add up to: Cu1 +6.23, Cu2 +14.8 meV. In such a sum each counts as positive where it favours this order. In the model, parallel spins lie 18 meV per spin above this order, with the structure held.", "Cooled in UppASD, the model ends in a spiral or canted state, 0.55 meV per spin below this order. That gain is 8.4% of the cooled state's energy. In that state the Cu1–Cu2 pairs at 3.43 Å that are parallel in this order have a mean cosine of +0.05, and the Cu2–Cu2 pairs at 3.48 Å that are opposed in this order have a mean cosine of −0.66.", "In a classical Monte Carlo (UppASD) the cooled state orders at 3.9 K, against 52 K in mean field. That state isn't the collinear order that was calculated. In one direction its order has next to no stiffness, since its layers or chains are hardly coupled or since couplings cancel, and a lone layer or chain of such spins never quite orders. So the Monte Carlo's figure is only an estimate: the temperature at which the order spreads across the finite sample that was simulated, or across one of its layers. Whether and where the real crystal orders would depend on its anisotropy and on quantum fluctuations, which are left out. The Curie–Weiss temperature is −95 K for these classical spins.", "The remaining notes are on the crystal's structure and ground state.", "The crystal's relaxation began in space group R-3m with 18 atoms in the primitive cell, and didn't keep that symmetry."]}, "run_times": {"this_property": ["r²SCAN+U single point, 14 runs (spin-polarised): from 20 s (36 atoms, 18 k-points) to 2.5 min (72 atoms, 12 k-points) on 16 vCPUs, summing to 16 min.", "UppASD, classical Heisenberg Monte Carlo temperature scan with the model's ground state (6 spins and 24 couplings per cell, supercells of some thousands of spins): 63 s on 16 vCPUs (AMD EPYC).", "Together these used 4.7 vCPU-hours."]}}